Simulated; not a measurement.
{"material": "Ca(111) on B-ended TiB₂(0001) (aluminium diboride structure)", "family": "metal films on borides", "design": {"metal": "Ca(111)", "substrate": "TiB2(0001):B"}, "interface": "Ca(111) on B-ended TiB₂(0001) (aluminium diboride structure)", "metal_structure": "fcc", "model": "A clean film on a clean face, at 0 K. It is strained to a common cell with at least six of its atoms to a layer, and never to a smaller one or a multiple of that, even where the two lattices match, so it usually meets the face at many different sites. The work of adhesion is the work to part them, or twice the metal's surface energy if that is less. The contact angle follows from it by the Young–Dupré equation.", "method": "r²SCAN+rVV10 with PAW at 450 eV, in the DFT code. The learned potential PET-MAD searched for the face's reconstruction and the film's placing, and DFT relaxed the lowest that it found, with the ceramic's lower half held and the film's outer layers rigid. There is no dipole correction. Each material's crystal and surface energy, and an insulator's band edges, were calculated once beforehand, and aren't among this design's timed runs.", "check_against_measurements": {"summary": "The work of adhesion was compared with published wetting, mostly read at second hand (Samsonov 1973, Passerone 2006 and 2007, and others). Nearly all is of liquid drops, whose works were divided by 0.78, the median ratio of the liquids' measured tensions to the calculated surface energies. On 18 pairs, changes were 1.21 J/m² off, against 1.36 for predicting none. All 18 were calculated to wet fully, though 13 were measured at over 90°, perhaps on oxidised faces. Each value is then twice the metal's surface energy, whatever the substrate. With one disputed pair, Cu on TiB₂, the method is no better than predicting no change. The height is unchecked. Those pairs are all on TiB₂, ZrB₂ and HfB₂, so the other borides are unchecked, as are films of Sb, Bi and compounds.", "properties": {"work of adhesion": {"bar": "missed, with an error in a change of 1.21 J/m² where at most 0.45 was allowed, and 55% of signs right where 80% were needed", "least_change_taken_as_resolved": "1.3 J/m²"}}}, "caution": "Some of these results are doubtful; see the notes after them.", "work_of_adhesion_J_per_m2": 1.12, "work_to_part_J_per_m2": 3.78, "work_to_part_before_sides_relax_J_per_m2": 4.16, "work_to_part_by_PET_MAD_J_per_m2": 2.95, "given_back_as_sides_relax_J_per_m2": {"film": 0.26, "ceramic": 0.12}, "contact_angle_degrees": 0, "metal_surface_energy_J_per_m2": 0.56, "ceramic_surface_energy_mean_of_both_faces_J_per_m2": 4.68, "first_layer_above_highest_ceramic_atom_angstrom": 2.02, "first_layer_to_nearest_ceramic_atom": {"Ca–Ti": {"least_angstrom": 3.66, "mean_angstrom": 3.73, "film_atoms": 7, "film_atoms_near_the_least": 7, "near_means_within_angstrom": 0.35}, "Ca–B": {"least_angstrom": 2.53, "mean_angstrom": 2.56, "film_atoms": 7, "film_atoms_near_the_least": 7, "near_means_within_angstrom": 0.35}}, "in_the_top_angstrom_of_a_cell_of_the_bare_face": "2 B", "area_angstrom2": 94.9, "film_principal_strains": [0.0087, 0.0087], "angle_as_laid_between_film_shortest_in_plane_bond_and_face_shortest_repeat_degrees": 10.9, "k_mesh": [3, 3, 1], "structure_relaxed_by_PET_MAD": {"cell_angstrom": [[-9.068, -5.235, 0.0], [0.0, -10.47, 0.0], [0.0, 0.0, 30.908]], "elements": ["Ti", "Ti", "Ti", "Ti", "Ti", "Ti", "Ti", "Ti", "Ti", "Ti", "Ti", "Ti", "B", "B", "B", "B", "B", "B", "B", "B", "B", "B", "B", "B", "B", "B", "B", "B", "B", "B", "B", "B", "B", "B", "B", "B", "Ti", "Ti", "Ti", "Ti", "Ti", "Ti", "Ti", "Ti", "Ti", "Ti", "Ti", "Ti", "B", "B", "B", "B", "B", "B", "B", "B", "B", "B", "B", "B", "B", "B", "B", "B", "B", "B", "B", "B", "B", "B", "B", "B", "Ti", "Ti", "Ti", "Ti", "Ti", "Ti", "Ti", "Ti", "Ti", "Ti", "Ti", "Ti", "B", "B", "B", "B", "B", "B", "B", "B", "B", "B", "B", "B", "B", "B", "B", "B", "B", "B", "B", "B", "B", "B", "B", "B", "Ca", "Ca", "Ca", "Ca", "Ca", "Ca", "Ca", "Ca", "Ca", "Ca", "Ca", "Ca", "Ca", "Ca", "Ca", "Ca", "Ca", "Ca", "Ca", "Ca", "Ca", "Ca", "Ca", "Ca", "Ca", "Ca", "Ca", "Ca"], "positions_angstrom": [[-7.556, -13.088, 5.5], [-6.045, -10.47, 5.5], [-7.556, -7.853, 5.5], [-3.022, -10.47, 5.5], [-4.534, -7.853, 5.5], [-6.045, -5.235, 5.5], [-1.511, -7.853, 5.5], [-3.022, -5.235, 5.5], [-4.534, -2.617, 5.5], [-9.067, -10.47, 5.5], [-1.511, -2.617, 5.5], [-9.067, -5.235, 5.5], [-7.556, -11.343, 7.03], [-6.045, -8.725, 7.03], [-7.556, -6.108, 7.03], [-3.022, -8.725, 7.03], [-4.534, -6.108, 7.03], [-6.045, -3.49, 7.03], [-1.511, -6.108, 7.03], [-3.022, -3.49, 7.03], [-4.534, -11.343, 7.03], [-9.068, -8.725, 7.03], [-1.511, -0.872, 7.03], [-9.068, -13.96, 7.03], [-6.045, -12.215, 7.03], [-4.534, -9.598, 7.03], [-6.045, -6.98, 7.03], [-1.511, -9.598, 7.03], [-3.022, -6.98, 7.03], [-4.534, -4.363, 7.03], [-9.068, -12.215, 7.03], [-1.511, -4.363, 7.03], [-3.022, -1.745, 7.03], [-7.556, -9.598, 7.03], [-9.068, -6.98, 7.03], [-7.556, -4.363, 7.03], [-7.556, -13.088, 8.648], [-6.045, -10.47, 8.648], [-7.556, -7.853, 8.648], [-3.022, -10.47, 8.648], [-4.534, -7.853, 8.648], [-6.045, -5.235, 8.648], [-1.511, -7.853, 8.648], [-3.022, -5.235, 8.648], [-4.534, -2.618, 8.648], [0.0, -5.235, 8.648], [-1.511, -2.618, 8.648], [0.0, 0.0, 8.648], [-7.555, -11.35, 10.275], [-6.045, -8.73, 10.249], [-7.555, -6.103, 10.261], [-3.017, -8.725, 10.249], [-4.536, -6.105, 10.248], [-6.049, -3.488, 10.275], [-1.505, -6.111, 10.261], [-3.026, -3.49, 10.249], [-4.537, -11.347, 10.261], [0.003, -3.495, 10.248], [-1.507, -0.87, 10.248], [0.006, -8.723, 10.275], [-6.049, -12.219, 10.274], [-4.535, -9.602, 10.248], [-6.046, -6.976, 10.248], [-1.506, -9.595, 10.26], [-3.017, -6.981, 10.248], [-4.537, -4.36, 10.26], [0.006, -6.983, 10.274], [-1.507, -4.366, 10.249], [-3.026, -1.746, 10.249], [-7.555, -9.603, 10.26], [0.002, -1.741, 10.249], [-7.555, -4.357, 10.274], [-7.554, -13.089, 11.983], [-6.052, -10.49, 11.915], [-7.554, -7.855, 11.865], [-3.021, -10.473, 11.865], [-4.532, -7.855, 11.854], [-6.054, -5.22, 11.915], [-1.489, -7.853, 11.914], [-3.02, -5.237, 11.865], [-4.552, -2.62, 11.915], [0.013, -5.253, 11.915], [-1.508, -2.62, 11.857], [0.012, 0.016, 11.914], [-7.551, -11.308, 13.603], [-6.036, -8.707, 13.378], [-7.555, -6.143, 13.484], [-3.038, -8.73, 13.378], [-4.518, -6.124, 13.377], [-6.011, -3.51, 13.602], [-1.537, -6.091, 13.482], [-3.001, -3.496, 13.374], [-4.501, -11.327, 13.481], [-0.002, -3.472, 13.376], [-1.522, -0.888, 13.374], [-0.029, -8.743, 13.602], [-6.01, -12.2, 13.6], [-4.517, -9.584, 13.374], [-6.036, -7.0, 13.376], [-1.54, -9.614, 13.479], [-3.039, -6.977, 13.375], [-4.5, -4.383, 13.479], [-0.027, -6.963, 13.599], [-1.521, -4.351, 13.381], [-3.001, -1.743, 13.379], [-7.55, -9.564, 13.48], [-0.003, -1.764, 13.382], [-7.555, -4.399, 13.599], [-9.31, -20.452, 15.542], [-5.755, -16.23, 15.559], [-13.052, -18.352, 15.539], [-9.372, -16.16, 15.538], [-7.554, -23.555, 15.635], [-14.797, -25.661, 15.561], [-11.18, -23.538, 15.562], [-11.089, -20.58, 18.943], [-8.346, -17.655, 18.942], [-5.826, -14.551, 19.038], [-12.247, -16.739, 18.943], [-9.661, -24.309, 19.035], [-7.126, -21.346, 19.036], [-13.585, -23.56, 18.988], [-13.15, -21.327, 22.204], [-10.559, -18.336, 22.204], [-7.969, -15.344, 22.204], [-5.378, -12.353, 22.204], [-11.855, -25.067, 22.204], [-9.264, -22.075, 22.204], [-6.673, -19.084, 22.204], [-8.832, -19.832, 25.408], [-6.242, -16.84, 25.408], [-12.718, -19.084, 25.408], [-10.128, -16.092, 25.408], [-7.537, -23.571, 25.408], [-14.014, -25.815, 25.408], [-11.423, -22.823, 25.408]]}, "structure_relaxed_by_DFT": {"cell_angstrom": [[-9.068, -5.235, 0.0], [0.0, -10.47, 0.0], [0.0, 0.0, 30.908]], "elements": ["Ti", "Ti", "Ti", "Ti", "Ti", "Ti", "Ti", "Ti", "Ti", "Ti", "Ti", "Ti", "B", "B", "B", "B", "B", "B", "B", "B", "B", "B", "B", "B", "B", "B", "B", "B", "B", "B", "B", "B", "B", "B", "B", "B", "Ti", "Ti", "Ti", "Ti", "Ti", "Ti", "Ti", "Ti", "Ti", "Ti", "Ti", "Ti", "B", "B", "B", "B", "B", "B", "B", "B", "B", "B", "B", "B", "B", "B", "B", "B", "B", "B", "B", "B", "B", "B", "B", "B", "Ti", "Ti", "Ti", "Ti", "Ti", "Ti", "Ti", "Ti", "Ti", "Ti", "Ti", "Ti", "B", "B", "B", "B", "B", "B", "B", "B", "B", "B", "B", "B", "B", "B", "B", "B", "B", "B", "B", "B", "B", "B", "B", "B", "Ca", "Ca", "Ca", "Ca", "Ca", "Ca", "Ca", "Ca", "Ca", "Ca", "Ca", "Ca", "Ca", "Ca", "Ca", "Ca", "Ca", "Ca", "Ca", "Ca", "Ca", "Ca", "Ca", "Ca", "Ca", "Ca", "Ca", "Ca"], "positions_angstrom": [[-7.556, -13.088, 5.5], [-6.045, -10.47, 5.5], [-7.556, -7.853, 5.5], [-3.022, -10.47, 5.5], [-4.534, -7.853, 5.5], [-6.045, -5.235, 5.5], [-1.511, -7.853, 5.5], [-3.022, -5.235, 5.5], [-4.534, -2.617, 5.5], [-9.067, -10.47, 5.5], [-1.511, -2.617, 5.5], [-9.067, -5.235, 5.5], [-7.556, -11.343, 7.03], [-6.045, -8.725, 7.03], [-7.556, -6.108, 7.03], [-3.022, -8.725, 7.03], [-4.534, -6.108, 7.03], [-6.045, -3.49, 7.03], [-1.511, -6.108, 7.03], [-3.022, -3.49, 7.03], [-4.534, -11.343, 7.03], [-9.068, -8.725, 7.03], [-1.511, -0.872, 7.03], [-9.068, -13.96, 7.03], [-6.045, -12.215, 7.03], [-4.534, -9.598, 7.03], [-6.045, -6.98, 7.03], [-1.511, -9.598, 7.03], [-3.022, -6.98, 7.03], [-4.534, -4.363, 7.03], [-9.068, -12.215, 7.03], [-1.511, -4.363, 7.03], [-3.022, -1.745, 7.03], [-7.556, -9.598, 7.03], [-9.068, -6.98, 7.03], [-7.556, -4.363, 7.03], [-7.556, -13.088, 8.648], [-6.045, -10.47, 8.648], [-7.556, -7.853, 8.648], [-3.022, -10.47, 8.648], [-4.534, -7.853, 8.648], [-6.045, -5.235, 8.648], [-1.511, -7.853, 8.648], [-3.022, -5.235, 8.648], [-4.534, -2.618, 8.648], [0.0, -5.235, 8.648], [-1.511, -2.618, 8.648], [0.0, 0.0, 8.648], [-7.556, -11.349, 10.273], [-6.047, -8.729, 10.253], [-7.557, -6.101, 10.261], [-3.018, -8.725, 10.253], [-4.536, -6.104, 10.253], [-6.051, -3.487, 10.273], [-1.505, -6.111, 10.261], [-3.026, -3.49, 10.253], [-4.54, -11.346, 10.261], [0.002, -3.493, 10.253], [-1.509, -0.869, 10.253], [0.005, -8.722, 10.273], [-6.051, -12.219, 10.273], [-4.535, -9.601, 10.252], [-6.047, -6.977, 10.252], [-1.505, -9.594, 10.261], [-3.018, -6.98, 10.252], [-4.54, -4.359, 10.261], [0.006, -6.983, 10.274], [-1.509, -4.366, 10.254], [-3.026, -1.745, 10.254], [-7.556, -9.605, 10.261], [0.002, -1.742, 10.254], [-7.557, -4.356, 10.274], [-7.557, -13.088, 11.953], [-6.052, -10.485, 11.886], [-7.556, -7.852, 11.846], [-3.022, -10.47, 11.847], [-4.534, -7.852, 11.841], [-6.055, -5.221, 11.886], [-1.495, -7.851, 11.886], [-3.022, -5.234, 11.847], [-4.551, -2.618, 11.887], [0.009, -5.249, 11.887], [-1.511, -2.617, 11.845], [0.007, 0.016, 11.887], [-7.554, -11.312, 13.557], [-6.04, -8.71, 13.379], [-7.558, -6.136, 13.467], [-3.037, -8.728, 13.38], [-4.524, -6.118, 13.38], [-6.02, -3.507, 13.557], [-1.535, -6.09, 13.467], [-3.008, -3.494, 13.376], [-4.508, -11.33, 13.466], [-0.002, -3.474, 13.374], [-1.522, -0.882, 13.376], [-0.028, -8.738, 13.558], [-6.018, -12.2, 13.556], [-4.522, -9.586, 13.372], [-6.042, -6.995, 13.372], [-1.539, -9.608, 13.464], [-3.037, -6.974, 13.373], [-4.511, -4.38, 13.463], [-0.026, -6.963, 13.557], [-1.521, -4.352, 13.386], [-3.009, -1.74, 13.387], [-7.552, -9.568, 13.462], [-0.003, -1.758, 13.387], [-7.558, -4.393, 13.557], [-9.294, -20.43, 15.567], [-5.777, -16.254, 15.582], [-13.049, -18.377, 15.568], [-9.393, -16.156, 15.569], [-7.556, -23.558, 15.617], [-14.769, -25.666, 15.582], [-11.187, -23.514, 15.583], [-11.079, -20.586, 18.946], [-8.35, -17.648, 18.943], [-5.831, -14.542, 19.008], [-12.256, -16.752, 18.943], [-9.65, -24.32, 19.008], [-7.139, -21.361, 19.006], [-13.586, -23.564, 18.98], [-13.151, -21.325, 22.165], [-10.56, -18.333, 22.165], [-7.97, -15.342, 22.165], [-5.379, -12.35, 22.165], [-11.856, -25.064, 22.165], [-9.265, -22.072, 22.165], [-6.674, -19.081, 22.165], [-8.833, -19.829, 25.368], [-6.242, -16.837, 25.368], [-12.719, -19.081, 25.368], [-10.129, -16.089, 25.368], [-7.538, -23.568, 25.368], [-14.015, -25.812, 25.368], [-11.424, -22.82, 25.368]]}, "work_of_adhesion_is_capped": "The calculated work to part is larger than the metal's own work of cohesion, so the work of adhesion is the latter. The work to part is the interface's, and a margin of under about 0.1 J/m² doesn't settle which would break first.", "notes_on_the_results": {"warnings": ["The first layer's atoms have moved sideways against one another by 0.7 Å in rms, so that layer has turned or rearranged under the rest of the film, and the results are for that structure. In PET-MAD this placing takes 2.95 J/m² to part, against a median of 2.94 for all 16."]}, "run_times": ["search of a film's placings with PET-MAD (136 atoms): 102 s on 16 vCPUs (AMD EPYC).", "r²SCAN+rVV10 relaxation of a slab, 5 runs (28 to 136 atoms): 32 to 243 s each on 16 vCPUs (AMD EPYC)."]}